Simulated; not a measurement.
{"step": "AlH3(N(CH3)3)* → AlH2(N(CH3)3)* + H*", "covered_by": "CH3*, 10 in the cell, or 7.2 a nm²", "face": "Al₃Ta(110)", "about": "Part of a network of reactions for the thermal atomic layer deposition of Al3Ta on itself. The slab was cut from the crystal at rev-vdW-DF2's lattice (a = 3.846, c = 8.550 Å), and is 8.1 Å thick, with its lowest 57% of atoms held and Al outermost. In rev-vdW-DF2 it had the lowest surface energy of 23 endings of 9 low-index faces that aren't polar, each in its smallest cell, at chemical potentials midway between those of the film's equilibria with its two neighbouring solids. In rev-vdW-DF2's tests of this slab with Cl, CO and an adatom, a finer k-mesh than the energies' moved an energy of adsorption by up to 0.01 eV (0.7%), a wider cell (where the site was the same) by 0.01 eV (0.6%), and more held layers by 0.04 eV (2.3%), where the percentages are of those energies' mean size.", "method": "Plane-wave PAW DFT in our DFT code. rev-vdW-DF2 made the structures and vibrations, from starts that learned potentials proposed, and r²SCAN+rVV10, optB88-vdW and RPBE are single points on those structures. optB88-vdW is close kin to rev-vdW-DF2, so their agreement shows little. RPBE has no dispersion, so it binds large fragments too weakly, to the slab and to each other. A star marks what is adsorbed. Energies are electronic, with no zero-point energy unless they say so. PET-MAD ran with D3 dispersion. The slab is Al66Ta18, with its lowest 48 atoms held, in a cell of 1.40 nm² by 27.5 Å, with a dipole correction. Its k-mesh is 2×2 shifted for structures and 3×3 for energies, which are extrapolated from a Gaussian smearing of 0.2 eV. Each energy had a search for lower electronic states. rev-vdW-DF2's also tested for a magnet, and the other methods have spin only where it found one. In a bond or a structure the slab's atoms are marked (s) and the layer's (l), and z is from the slab's highest atom under the layer alone. Atoms count as bonded within 1.22 times the sum of their covalent radii plus 0.1 Å, and hollows of different stacking aren't told apart. Wavenumbers are with the slab held still, so by the reduced mass the stretch of a bond to one of its atoms is too low, by up to about half where that atom is much the lighter. The layer is held still too, so the stretch of a heavy atom's bond to one of its light atoms can be several times too low. The layer's copies are spectators, and whatever the equation names is added to them. Every structure has that same count, which stay whole on the slab but are arranged anew, and its energy is taken against the layer alone, as its own search arranged it, which needn't be the lowest way. What is added can squeeze the spectators into the rest of a small cell, which can cost more than on a wide face at this coverage. Only a metal atom that is added, bare or in a complex, may bond to spectators, and not if one of its ligands is their like. Any other bond to one counts as another species, and so as another step. Whether such a layer would form, or last at a process's temperature, isn't tested here. Each reactant and product is at its lowest found, in a cell of its own with the whole layer. But AlH3(N(CH3)3)* was sought by landing the free molecule, so a lower form may lie behind a barrier. A path may pass through such a form, and the values still count from the given one.", "the_layer_alone_in_rev-vdW-DF2": {"copies_by_their_bonds": {"C to 1 Al": 9, "C to 1 Al and 1 Ta; H to 1 Ta": 1}}, "search": "The learned potential PET-MAD began 18 scans and 40 guesses with the bonds half made, tried tops in 64 further arrangements of the spectators, and refined the lowest. DFT tried 3 of its lowest paths, and a lower one may exist. Moves between sites, of the spectators too, are taken to be faster than the step.", "known_errors": ["Against 15 barriers of small molecules on Ru, Rh, Ir and NiAl, derived from measurements (three are those of functionals that match molecular beams, one of them RPBE), the mean absolute error was 0.41 eV (46% of the mean size) in rev-vdW-DF2, 0.50 (55%) in r²SCAN+rVV10, 0.35 (39%) in optB88-vdW and 0.16 (18%) in RPBE. On average rev-vdW-DF2 put the 7 from the gas 0.56 eV (77%) too low, the 5 splittings on the surface 0.29 eV (31%) too low and the 3 recombinations 0.28 eV (22%) too high. In rev-vdW-DF2, 29 differences between them of over 0.2 eV (0.87 on average) were 58% off, and 86% had the right sign. So rev-vdW-DF2 missed our pass mark (0.2 eV and 25%, with differences under 50% off and 85% right in sign). RPBE met it. Trends between faces are barely tested. No measured case had a halogen, a precursor or a large ligand, or was on Mo or a silicide.", "In all 26 whole reactions that were checked against tabulated enthalpies (of metal halides, carbonyls and RuO₄), all four methods put the way from the gaseous precursor to the film too far uphill, by a mean 1.6 to 1.9 eV a molecule (47% to 57% of the mean size). Their spread doesn't show this error, and how it's shared among the steps is unknown.", "That check is of clean faces. Among spectators only two values were checked, water's binding among O on Ru and CO's barrier to burning among O on Rh (with 0.44 of a layer, against the measured 0.5), and the mean absolute error was 0.18 eV (20% of the mean size) in rev-vdW-DF2, 0.33 (37%) in r²SCAN+rVV10, 0.18 (21%) in optB88-vdW and 0.27 (30%) in RPBE. These are too few for a pass.", "A lower arrangement may exist. A fragment that is no step's reactant has seldom had such a start.", "Of 161 random states and tops on covered faces, a search twice as long from another seed found one lower by over 0.1 eV for 29 (18%), by 1.12 eV at most, and only a higher one for 25. It found one for 1 of the 2 that had none.", "In 14 random cases with no spin in the narrower cells, VASP's r²SCAN+rVV10 gave the saddles' heights over their two ends within 0.008 eV of this program's on average (1.0% of their mean size), and 0.04 eV at worst."], "outcome": "On the lowest proposed path DFT couldn't converge this step's saddle, so the barrier is only an estimate, which may be too high or too low. The top is no stationary point: DFT relaxed it with its reacting coordinates held where PET-MAD's path was highest, and with springs on any other bond within the adsorbate that was about to part. ", "top_above_the_reactants_eV": {"clean": {"rev-vdW-DF2": 0.12, "r²SCAN+rVV10": 0.12, "optB88-vdW": 0.13, "RPBE": 0.14}}, "top_above_the_free_molecule_eV": {"clean": {"rev-vdW-DF2": -1.48, "r²SCAN+rVV10": -1.71, "optB88-vdW": -1.4, "RPBE": -0.62}}, "in_rev-vdW-DF2": {"apart": {"AlH3(N(CH3)3)*": "Al to 2 Al and 1 Ta; H to 1 Ta; H to 1 Al (×2)"}, "at_the_top": {"bonds_to_the_slab_Å": {"Al1–Al(s)": [2.67, 2.75], "Al1–Ta(s)": [2.74], "H15–Ta(s)": [1.9], "H15–Al(s)": [1.95], "H16–Al(s)": [1.84], "H17–Al(s)": [1.83]}, "own_bonds_Å": {"Al1–N6": 2.32, "C2–N6": 1.49, "N6–C7": 1.49, "N6–C11": 1.49, "Al1–H16": 1.7, "Al1–H17": 1.71}, "bader_charge_e": -0.69, "bader_charges_e": {"Al1": 1.62, "C2": 0.28, "N6": -1.08, "C7": 0.28, "C11": 0.28}, "work_function_eV": {"the_layer_alone": 4.8, "with_it": 3.77}, "wavenumbers_cm-1": "335i 86 93 114 133 173 192 229 237 269 274 306 321 430 435 488 535 608 641 796 967 973 1029 1045 1080 1088 1154 1200 1216 1221 1384 1394 1395 1427 1429 1430 1434 1438 1447 1455 1461 1467 2925 2927 2933 3025 3037 3041 3066 3080 3084", "to_the_nearest_spectators_Å": ["H9–H(l) 2.09", "H13–H(l) 2.11", "H3–H(l) 2.37"]}}, "notes": ["On the clean face, the saddle's mode hardly changes the reacting Al–H distance, so it's mainly another motion, such as a turn, a slide or an approach to the slab.", "Where a top lies below the reactants or the products, the barrier is only the rise to the higher of those.", "In RPBE the reactant lies above the free molecule at this structure, so barriers and rates from that state mean little there."], "doubts": ["The barrier to getting through the layer from the gas has no estimate here, and may be what limits this step.", "Some of these results are doubtful; see the notes after them."], "notes_on_the_results": {"doubts": ["In rev-vdW-DF2 1 of 4 starts of AlH3(N(CH3)3)* didn't stay as they were. The lowest of those moved an atom of the surface by 2.1 Å, 0.40 eV below the given state, which may be short-lived."]}, "run_times": ["a search for a fragment's layers with the learned potential PET-MAD (172 atoms): 5,309 s on 16 vCPUs (AMD EPYC).", "anneals by molecular dynamics, and relaxations with a learned potential, and not DFT (124 atoms): 147 s on one shared H100.", "relaxations with a learned potential, and not DFT (124 atoms): 4 s on one shared H100.", "rev-vdW-DF2 relaxation of a slab in our DFT code, 5 runs (124 atoms): 114 to 357 s each on 16 vCPUs (AMD EPYC).", "rev-vdW-DF2 single point on a slab in our DFT code, with a search for lower electronic states, 4 runs (124 to 141 atoms): 32 to 400 s each on 16 vCPUs (AMD EPYC, Intel Xeon).", "a search for a fragment's poses with the learned potential PET-MAD (101 atoms): 1,610 s on 16 vCPUs (AMD EPYC).", "a search for a step's saddles with the learned potential PET-MAD, 2 runs (101 to 141 atoms): 925 to 3,771 s each on 16 vCPUs (AMD EPYC, Intel Xeon).", "a search for a fragment's poses among spectators with the learned potential PET-MAD (141 atoms): 3,107 s on 16 vCPUs (Intel Xeon).", "rev-vdW-DF2 search for a saddle and its ends in our DFT code, with the learned potential PET-MAD choosing the steps (141 atoms): 7,900 s on 16 vCPUs (Intel Xeon).", "r²SCAN+rVV10 single point on a slab in our DFT code, with a search for lower electronic states, 2 runs (124 to 141 atoms): 177 to 263 s each on 16 vCPUs (AMD EPYC, Intel Xeon).", "optB88-vdW single point on a slab in our DFT code, with a search for lower electronic states, 2 runs (124 to 141 atoms): 83 to 244 s each on 16 vCPUs (Intel Xeon).", "RPBE single point on a slab in our DFT code, with a search for lower electronic states, 2 runs (124 to 141 atoms): 40 to 107 s each on 16 vCPUs (AMD EPYC, Intel Xeon).", "rev-vdW-DF2 force constants of an adsorbate by finite differences in our DFT code, 3 runs (141 atoms): 554 to 1,542 s each on 16 vCPUs (AMD EPYC, Intel Xeon)."]}